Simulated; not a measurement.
{"formula": "MnPdPtZn", "space_group": "I-4m2", "property": "relaxed structure and formation energy", "method": {"name": "r²SCAN", "program": "our DFT code", "known_error": "On magnetic metals in our tests, it missed measured formation enthalpies by 0.08 eV per atom and volumes by 2% on average. Its competing phases and elements may have used any of our builds. Put on one zero, their energies agreed within 0.13 meV per atom in nine of ten, but about one magnetic run in fifty ended in another state."}, "notes": ["A learned potential took the relaxation's first steps, and DFT finished it. No distortion of lower symmetry was looked for, except any that an order of spins or orbitals brings, so the crystal may be unstable against one.", "The values with spin–orbit coupling rest on a further run, with no atom moved and the spins started along c. All the others leave it out. In our tests on six compounds, our DFT code and VASP differed by 0.01 eV per atom on average in the coupling's effect on the formation energy.", "The hull is built from a list of measured and predicted phases of these elements, in the same method. Most of those were relaxed by a learned potential and then loosely by DFT, which in a few left the potential's cell as it was.", "In our tests the cohesive energies of 22 transition metals missed by 0.4 eV per atom on average, and a compound carries its elements' errors in proportion.", "The states at the Fermi level are averaged over about 0.1 eV.", "Our list of phases has no other structure of this formula, so none was compared.", "r²SCAN can give a metal moments that are too large, or that the real one lacks, and can choose the wrong order."], "caution": "Some of these results are doubtful; see the notes after them.", "structure": {"cell": {"a": 4.066, "c": 6.959}, "sites": [["Mn", "2a", 0, 0, 0], ["Pd", "2c", 0, 0.5, 0.25], ["Pt", "2d", 0, 0.5, 0.75], ["Zn", "2b", 0, 0, 0.5]], "relaxed_in": "r²SCAN", "before_relaxation": {"source": "a calculated one from the Alexandria database", "space_group": "F-43m", "cell": {"a": 6.178}, "sites": [["Mn", "4a", 0, 0, 0], ["Pd", "4c", 0.25, 0.25, 0.25], ["Pt", "4d", 0.75, 0.75, 0.75], ["Zn", "4b", 0.5, 0.5, 0.5]]}}, "values": {"formation_energy_eV_per_atom": -0.648, "energy_above_hull_meV_per_atom": 30, "cohesive_energy_eV_per_atom": 4.27, "band_gap_eV": 0.0, "states_at_fermi_level_per_eV_per_atom": 0.16, "unenhanced_sommerfeld_coefficient_mJ_per_K2_per_mol_of_atoms": 0.37, "density_g_per_cm3": 12.18, "volume_Å3_per_atom": 14.38, "magnetic_order": "antiferromagnetic", "kind_of_order_is_decided_in_this_method": true, "net_moment_μB_per_formula_unit": 0.0, "formation_energy_with_spin_orbit_eV_per_atom": -0.632, "band_gap_with_spin_orbit_eV": 0.0, "states_at_fermi_level_with_spin_orbit_per_eV_per_atom": 0.16, "dimensions_of_bonding": 3, "is_polar": false, "nearest_neighbours_Å": {"Mn–Pd": 2.68, "Mn–Pt": 2.68, "Pd–Zn": 2.68}, "neighbours": {"Mn": "4 Pd at 2.68 Å, 4 Pt at 2.68 Å and 4 Zn at 2.88 Å [cuboctahedron]", "Pd": "4 Mn at 2.68 Å, 4 Zn at 2.68 Å and 4 Pt at 2.88 Å [cuboctahedron]", "Pt": "4 Mn at 2.68 Å, 4 Zn at 2.68 Å and 4 Pd at 2.88 Å [cuboctahedron]", "Zn": "4 Pd at 2.68 Å, 4 Pt at 2.68 Å and 4 Mn at 2.88 Å [cuboctahedron]"}, "lowest_mixture_of_other_formulas": [{"formula": "MnPt", "space_group": "P4/mmm", "share_of_atoms": 0.5, "formation_energy_eV_per_atom": -0.76, "structure_is_from": "the Materials Project"}, {"formula": "PdZn", "space_group": "P4/mmm", "share_of_atoms": 0.5, "formation_energy_eV_per_atom": -0.596, "structure_is_from": "the Materials Project"}], "energy_above_that_mixture_meV_per_atom": 30}, "notes_on_the_results": {"notes": ["The crystal's relaxation began in space group F-43m with 4 atoms in the primitive cell, and didn't keep that symmetry.", "The formation energy is relative to antiferromagnetic δ-Mn (lower in r²SCAN than its usual form), fcc Pd (ferromagnetic in r²SCAN, unlike the real metal; the moments lower that metal by about 10 meV per Pd atom), fcc Pt and hcp Zn.", "Against the structure on which the magnetic orders were first compared, the lowest one's relaxation strains the crystal by up to 12.5%.", "Its electrons could fill whole bands, but these overlap the next by at least 1.64 eV."]}, "run_times": {"relaxation_and_ground_state": ["The learned potential PET-OMat, first guess at the structure, which DFT may not use (4 atoms): 7 s on 4 vCPUs (AMD EPYC).", "Our DFT code, r²SCAN single point, 8 runs (spin-polarised): from 7 s (4 atoms, 6×6×6 k-mesh) to 82 s (8 atoms, 720 k-points) on 4 vCPUs (Intel Xeon), summing to 4.0 min.", "Our DFT code, r²SCAN relaxation (4 atoms, 9×9×9 k-mesh, spin-polarised, 6 steps): 21 s on 4 vCPUs (Intel Xeon).", "Our DFT code, r²SCAN relaxation, 5 runs (spin-polarised): from 12 s (8 atoms, 384 k-points, 2 steps) to 32 s (8 atoms, 720 k-points, 4 steps) on 16 vCPUs (Intel Xeon), summing to 1.8 min.", "Our DFT code, r²SCAN single point with band energies (8 atoms, 720 k-points, bands at 175 k-points, spin-polarised): 32 s on 16 vCPUs (Intel Xeon).", "Our DFT code, r²SCAN single point with density of states (8 atoms, 245 k-points, 1,960-point k-mesh for the density of states, spin-polarised): 21 s on 16 vCPUs (Intel Xeon).", "Our DFT code, r²SCAN+SOC single point with density of states (8 atoms, 245 k-points, 1,960-point k-mesh for the density of states): 29 s on 16 vCPUs (Intel Xeon).", "Together these used 69 vCPU-minutes."]}}